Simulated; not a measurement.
{"film": "amorphous In–Ga oxide (In:Ga = 3:1)", "defect": "an oxygen vacancy", "method": "Plane-wave PAW DFT in VASP 6.6.1, with the potentials In_d, Ga_d_GW, Zn, O and H, at 450 eV, in a periodic amorphous cell of about 72 metal atoms, made self-consistent at the one k-point (¼, ¼, ¼). Each run begins with a rough one in PBEsol, which in a charged cell gives a BRMIX warning, as it starts from neutral atoms. Every run is a single point at a structure that r²SCAN relaxed in our DFT code, in a cell that a learned potential had quenched. A defect's structure is a minimum from a search about one site. It needn't be the lowest there, nor its charge the stable one. The cell has one defect for about 100 O, and a uniform background cancels any charge. Its O are matched to the perfect film's by the least movement, which also names any vacant site, and a distance from the defect is from the nearest of that site and its H. r²SCAN and LAK are meta-GGAs, and HSE06 is a screened hybrid. A shift is a core electron's binding energy, as XPS sees it, less its element's mean in the perfect cell. An initial-state shift has no hole, and is that of the depth of r²SCAN's 1s level, for the metals too. A shift with the hole comes from the cost in total energy of taking an electron from one atom's O 1s, In 3d, Ga 2p or Zn 2p shell and out of the cell, while the valence electrons relax, without spin, and the atoms and the other core electrons are held. That cost less the 1s level's depth is set against its mean over eight O, or two atoms of that metal, drawn at random from the perfect cell, and the difference is added to the initial-state shift. A defect's cell is aligned with the perfect one on the levels of the half of the atoms that lie furthest from the defect. The atoms described are any hydroxyl's O, the nearest metal to any H on metal and, where electrons are trapped, the nearby metal or pair of metals whose spheres gain most s electrons in r²SCAN. Beside an H, those must also match the metals that hold the electrons in our DFT code. If that leaves no O or no metal, the most changed one is added, which is that within 4 Å whose 1s level the defect moves most, up or down. In, Ga and Zn count as bonded to O within 2.65, 2.35 and 2.5 Å, and to H within 2.45, 2.2 and 2.25, and H to O within 1.3.", "film's_making": "The film is modelled by 8 cubic, periodic and stoichiometric cells of 180 atoms, with no surface and no hydrogen of their own. A learned potential cooled each from a melt, at 10 K/ps from 1,900 to 700 K, at no pressure. r²SCAN relaxed the cells to zero pressure, though a cube keeps a shear stress of about 1 GPa, and aged them: it put a vacancy (neutral, and +2) or a proton at each O, or a hydride beside each metal atom, relaxed, undid that and relaxed again, and kept any form that was over 0.04 eV lower with no O–O or metal–metal bond. A wider search can still find lower ones. A sputtered or ALD film isn't made so, and its structure may differ.", "known_errors": "An initial-state shift can have the wrong sign beside a defect: in our first 450 or so defects, r²SCAN's hole added 0.4 to 1.0 eV at a hydroxyl, and took 0.3 to 1.0 eV from a metal with trapped electrons, 0.2 ± 0.1 from a hydride's metal and 0.1 ± 0.2 from an O beside a vacancy. Beside a charged defect that was alone, with no free carriers, the shifts would be roughly 0.2 eV higher for each positive charge and lower for each negative one, which can be 100% of them, and that isn't added. The few drawn atoms leave the zero of the shifts with a hole unsure by about 0.04 eV, or 8% of a shift of 0.5 eV. In five defects' cells, a cutoff of 600 eV or four k-points moved r²SCAN's shifts by at most 0.01 eV, or 2% of their mean size. Between gases, such shifts were within about 5% of those of PySCF with all electrons, though each metal had only two or three gases. No larger cell was tried, and no second code has repeated a film.", "lab_check": "Against hydroxyls' measured O 1s shifts in eight crystalline hydroxides and oxyhydroxides, r²SCAN's were 14% (0.16 eV) off on average, mostly too small, which passes our bar of 25%. LAK's and HSE06's were 12% off. In amorphous InGaZnO₄, ZnGa₂O₄ and ZnAl₂O₄, seven separations of O 1s from a metal's line, less the same in that metal's own oxide, were 92% (0.23 eV) off in r²SCAN, which misses that bar, though the sources themselves scatter by 0.1 to 0.3 eV. The shifts of metal–metal bonds in GaSe and InSe had the right sign and were 33% too small, but are too few for a test. No shift at a vacancy or a hydride was checked.", "series": "XPS shifts: oxygen vacancies in amorphous In–Ga oxide (In:Ga = 3:1)", "cell": {"name": "cell 6, site 129", "atoms_with_no_defect": "In54 Ga18 O108", "side_Å": 13.28, "film's_density_g/cm³": 6.51}, "charge": "+2", "metals_about_the_vacant_site_in_the_perfect_film": "In3Ga", "atoms_within_4_Å_of_the_defect_or_described_below,_by_their_numbers_in_this_cell,_xyz_in_Å": "the vacant site: 0.00 0.00 0.00; In 37: 1.27 -0.57 1.26; O 162: 0.12 -1.94 -0.12; In 38: -1.58 1.48 0.52; O 87: 2.20 -0.21 -0.53; O 80: -1.10 0.01 2.13; Ga 66: -1.67 -1.72 -0.22; O 153: -2.34 -0.05 -0.62; In 42: 1.45 1.54 -1.43; O 92: 0.05 2.57 -0.05; O 102: 1.21 1.34 2.27; O 73: 0.88 -0.72 -3.07; In 26: 1.66 -2.24 -1.76; O 94: -0.22 1.96 -2.81; O 173: 1.28 -2.17 2.52; Ga 61: -0.25 0.95 3.50; O 147: -2.50 -2.53 1.19; O 144: -2.51 2.65 -1.40; In 31: -2.26 1.23 -3.01; O 137: -2.51 -2.59 -1.66; O 112: 2.60 3.02 -0.29", "atoms": [{"line": "O 1s of atom 80", "is": "the most changed O within 4 Å", "neighbours_(and_how_many_O_each_metal_has)": "Ga at 1.86 Å (4 O), In at 2.23 Å (5 O), In at 2.26 Å (6 O), In at 2.59 Å (6 O)", "from_the_defect_Å": 2.4, "in_the_perfect_film": "Ga at 1.81 Å (4 O), In at 2.09 Å (6 O), In at 2.13 Å (5 O)", "moved_from_there_Å": 0.48, "initial-state_shift_in_r²SCAN_eV": 0.87, "of_which_the_change_from_the_perfect_film_eV": 1.08, "shift_with_the_hole_eV": {"r²SCAN": 0.79, "LAK": 0.81, "HSE06": 0.8}}, {"line": "In 3d of atom 38", "is": "the most changed metal within 4 Å", "neighbours": "O at 2.01, 2.04, 2.05, 2.23 and 2.43 Å; nearest metal Ga at 3.28 Å", "from_the_defect_Å": 2.23, "in_the_perfect_film": "O at 2.07, 2.08, 2.11, 2.12 and 2.13 Å; nearest metal Ga at 3.01 Å", "moved_from_there_Å": 0.35, "initial-state_shift_in_r²SCAN_eV": 0.5, "of_which_the_change_from_the_perfect_film_eV": 0.83, "shift_with_the_hole_eV": {"r²SCAN": 0.52, "LAK": 0.53, "HSE06": 0.53}}], "other_atoms_within_4_Å": {"columns": "the atom (and its neighbours), its distance from the defect in Å, its initial-state shift in r²SCAN, and the change in that from the perfect film, in eV", "rows": ["In 37 (6 O) 1.88 0.73 0.80", "O 162 (In3Ga) 1.95 0.48 0.69", "O 87 (In4) 2.27 0.31 0.61", "Ga 66 (4 O, was 5 O) 2.40 0.32 0.23", "O 153 (InGa2) 2.42 0.93 0.93", "In 42 (5 O, was 6 O) 2.56 0.56 0.53", "O 92 (In4) 2.57 0.66 0.65", "O 102 (In3Ga) 2.90 0.91 0.31", "O 73 (InGa2, was In2Ga2) 3.27 -0.36 -0.28", "In 26 (6 O) 3.30 0.31 0.35", "O 94 (In3Ga) 3.44 0.77 -0.07", "O 173 (In2Ga) 3.57 0.10 0.20", "Ga 61 (4 O) 3.64 0.48 0.66", "O 147 (In2Ga) 3.75 0.18 0.43", "O 144 (In3Ga, was In2Ga) 3.90 0.49 0.47", "In 31 (5 O) 3.96 0.34 0.12", "O 137 (In2Ga2) 3.97 0.86 0.66", "O 112 (In4) 4.00 0.21 0.51"]}, "initial-state_shifts_in_r²SCAN_of_the_cell's_107_O": {"mean_change_from_the_perfect_film_of_the_13_within_4_Å_eV": 0.48, "greatest_eV": {"here": 0.93, "at_the_same_sites_in_the_perfect_film": 0.85}, "number_over_+0.8_eV": {"here": 5, "at_the_same_sites_in_the_perfect_film": 3}}, "rough_addition_to_the_shifts_beside_the_defect_if_it_were_alone,_with_no_background_or_free_carriers,_as_a_point_charge_in_the_film's_calculated_static_permittivity_eV": 0.34, "mean_seconds_for_one_hole_on_16_vCPUs,_with_the_last_two_starting_from_r²SCAN's_orbitals": {"the start in PBEsol": 284, "r²SCAN": 432, "LAK": 677, "HSE06": 2618}, "run_times": ["r²SCAN ground state, with core levels and field gradients, in VASP, 2 runs (179 to 180 atoms): 752 to 853 s each on 16 vCPUs (AMD EPYC, Intel Xeon).", "single points with a core hole in r²SCAN, then LAK, then HSE06, in VASP, 2 runs (179 atoms): 2,936 to 5,090 s each on 16 vCPUs (AMD EPYC, Intel Xeon).", "LAK ground state, with core levels and field gradients, in VASP (179 atoms): 693 s on 16 vCPUs (AMD EPYC).", "HSE06 ground state, with core levels and field gradients, in VASP (179 atoms): 2,559 s on 16 vCPUs (AMD EPYC)."]}